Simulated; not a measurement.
{"molecule": "[Al(NMe2)3]2", "what": "The cross section and rate for the ionisation of tris(dimethylamido)aluminium dimer by electrons, with its polarisability, in the gas", "formula": "C12H36Al2N6", "ligands": {"NMe2": "dimethylamido"}, "about": "Each species is calculated as one molecule in vacuum, in its lowest form found. Molecules are chosen to fill series, and some have never been made.", "series": ["The ions of the dimer of AlX3, in the gas"], "method": {"structure": "The lowest form found of the neutral, a singlet, from starts that the learned potential OrbMol-v2 proposed. It was relaxed in ωB97X-D3(BJ), in PySCF.", "cross_section": "The binary-encounter-Bethe (BEB) model of Kim and Rudd (Phys. Rev. A 50, 3954), a formula with no fitted constant, on the binding and kinetic energies of Hartree–Fock orbitals from PySCF 2.15.1. Those are in def2-TZVP. The level with the largest share (88%) of the orbital that ωB97X-D3(BJ)'s ion lacks is moved to ωB97M-V's vertical ionisation energy, as is any that lies above that, and the others keep Hartree–Fock's energies, which are often too deep. The rates depend strongly on those levels, so they're rougher than the peak. It's the total over all the ions that a collision gives, but leaves out excitation followed by autoionisation. Orbitals of like energies are listed together. Atoms beyond Ne have that basis uncontracted, and SBKJC core potentials, after Huo and Kim (Chem. Phys. Lett. 319, 576). Ionisation from those cores is left out.", "on_G₀W₀'s_levels": "The same sum, on ωB97X-D3(BJ)'s orbitals in that basis, with their binding energies from PySCF's G₀W₀ (density-fitted, by analytic continuation), and with no level moved. Each estimates a band of the photoelectron spectrum, without spin–orbit coupling, though beyond about 20 eV a real band often breaks up into satellites. Levels that DFT puts deeper than 40 eV only keep DFT's energies, and are marked so. A level's make-up is Löwdin's, in the free atoms' orbitals.", "dipole_and_polarisability": "ωB97M-V without its VV10 term, in PySCF, with all electrons in x2c-TZVPPall and diffuse functions. The polarisability is the electronic part alone, from the dipole in small static fields."}, "checks_against_measurements": ["On 13 measured peak cross sections of main-group molecules (etchants, CO2 and halides of Si, Ga, Ge and Sn), BEB on Hartree–Fock's levels is off by a mean of 1.54 Å² (20.6%), and it misses the limits that were set beforehand (20% in values, 50% in their differences, and 85% of those with the right sign). Its mean signed error is -9.8%, and its largest is 3.71 Å². Its differences between related molecules are 38% off, and 10 of the 11 that are clearly not zero have the right sign. On those 13, BEB on G₀W₀'s levels is off by 22.7%, and misses the limits too. On 7 more (alcohols, oxides of nitrogen and C2H2), which are too few to judge, the two are off by 12.5% and 20.6%, or 16.1% and 19.5% with a rough value for SiMe4.", "The rates, and the cross sections away from the peak, aren't checked.", "On 240 measured photoelectron bands up to 20 eV, of 50 small closed-shell molecules with no metal (matched in order), G₀W₀ is off by a mean of 0.24 eV (1.6%) and at most 1.0 eV, which passes the limit of 3% that was set beforehand. On 58 measured first bands of closed shells, many with heavy atoms, G₀W₀ is off by a mean of 0.15 eV (1.3%) and at most 0.5 eV, which passes the limit of 3% that was set beforehand. Radicals' aren't checked.", "On 16 measured polarisabilities (of hydrides, halides, three metallocenes and OsO4), ωB97M-V is off by a mean of 0.31 Å³ (3.6%), which passes the limit of 6% that was set beforehand, as do its trends. It had no case like this one, so this counts as unchecked."], "vertical_ionisation_energy_eV": {"ωB97M-V": 7.37, "PBE0-D3(BJ)": 6.83, "r²SCAN-D4": 6.39, "B2GP-PLYP-D3(BJ)": 7.34}, "Hartree–Fock_orbitals_[binding_eV,kinetic_eV,electrons]": [[8.7, 40.8, 2, "moved to the ionisation energy"], [8.9, 40.6, 6], [11.1, 40.1, 4], [12.2, 39.1, 4], [12.5, 42.2, 2], [12.7, 36.2, 2], [13.3, 33.4, 8], [13.5, 33.8, 2], [13.8, 31.5, 2], [14.1, 28.3, 6], [14.3, 28.8, 2], [14.3, 32.1, 2], [14.6, 31.3, 2], [15.0, 28.6, 4], [15.7, 33.7, 8], [16.1, 28.0, 8], [16.4, 31.6, 4], [16.7, 30.0, 2], [17.0, 27.4, 4], [17.3, 26.9, 4], [17.7, 25.9, 2], [18.5, 26.8, 4], [22.2, 38.2, 8], [23.0, 39.7, 2], [23.7, 35.7, 2], [25.3, 36.7, 8], [26.1, 36.3, 4], [31.5, 46.1, 8], [32.8, 45.4, 4], [305.9, 436.0, 24], [422.3, 601.9, 12]], "BEB_cross_section_Å²": {"8 eV": 0.143, "10 eV": 1.11, "12 eV": 2.59, "15 eV": 6.43, "20 eV": 16.9, "30 eV": 33.3, "50 eV": 47.5, "70 eV": 50.8, "100 eV": 49.6, "200 eV": 39.5, "500 eV": 23.2, "1000 eV": 14.1}, "its_peak": {"eV": 76, "Å²": 50.9}, "BEB_rate_coefficient_for_Maxwellian_electrons_m³_per_s": {"kT = 2 eV": {"value": 1.6e-15, "with_the_methods'_highest_and_lowest_ionisation_energies": [1.6e-15, 2.2e-15]}, "kT = 3 eV": {"value": 1.1e-14, "with_the_methods'_highest_and_lowest_ionisation_energies": [1.1e-14, 1.2e-14]}, "kT = 5 eV": {"value": 6.4e-14, "with_the_methods'_highest_and_lowest_ionisation_energies": [6.4e-14, 6.9e-14]}, "kT = 10 eV": {"value": 3.4e-13, "with_the_methods'_highest_and_lowest_ionisation_energies": [3.4e-13, 3.5e-13]}}, "on_G₀W₀'s_levels": {"G₀W₀_levels_[binding_eV,kinetic_eV,electrons,make-up]": [[7.7, 41.7, 2, "74% N 2p"], [7.9, 41.4, 6, "73% N 2p"], [10.0, 41.1, 4, "62% N 2p, 20% H 1s"], [11.1, 40.5, 4, "47% N 2p, 22% C 2p"], [11.4, 43.8, 2, "49% N 2p, 23% C 2p"], [11.7, 37.2, 2, "40% N 2p, 27% C 2p"], [12.4, 33.8, 8, "47% C 2p, 32% H 1s"], [12.6, 34.1, 2, "50% C 2p, 33% H 1s"], [12.9, 31.9, 2, "55% C 2p, 36% H 1s"], [13.3, 29.1, 8, "57% C 2p, 37% H 1s"], [13.4, 31.8, 4, "48% C 2p, 31% H 1s"], [14.0, 29.2, 4, "57% C 2p, 36% H 1s"], [14.5, 35.2, 6, "49% C 2p, 29% N 2p"], [14.7, 31.0, 4, "51% C 2p, 24% H 1s"], [14.9, 27.9, 6, "52% C 2p, 26% H 1s"], [15.1, 30.3, 2, "50% C 2p, 23% H 1s"], [15.1, 35.5, 2, "48% C 2p, 30% N 2p"], [15.5, 27.2, 2, "49% C 2p, 23% H 1s"], [15.5, 29.3, 4, "46% C 2p, 25% N 2p"], [15.8, 27.7, 4, "49% C 2p, 24% H 1s"], [16.2, 25.9, 2, "48% C 2p, 25% N 2p"], [16.7, 25.9, 2, "42% C 2p, 32% N 2p"], [17.0, 28.0, 2, "38% C 2p, 31% N 2p"], [19.6, 39.3, 8, "31% H 1s, 22% C 2s"], [20.3, 40.9, 2, "32% H 1s, 24% C 2s"], [21.0, 36.2, 2, "29% H 1s, 25% C 2s"], [22.3, 37.8, 8, "47% C 2s, 32% H 1s"], [23.0, 37.3, 4, "47% C 2s, 32% H 1s"], [26.7, 46.7, 8, "42% N 2s, 26% C 2s"], [27.9, 45.9, 4, "44% N 2s, 23% C 2s"], [279.9, 435.5, 24, "99% C 1s", "DFT's"], [391.2, 601.4, 12, "100% N 1s", "DFT's"]], "BEB_cross_section_Å²": {"8 eV": 0.124, "10 eV": 1.76, "12 eV": 3.94, "15 eV": 9.51, "20 eV": 22.4, "30 eV": 41.0, "50 eV": 55.8, "70 eV": 58.7, "100 eV": 56.7, "200 eV": 44.6, "500 eV": 25.9, "1000 eV": 15.6}, "its_peak": {"eV": 72, "Å²": 58.7}, "BEB_rate_coefficient_for_Maxwellian_electrons_m³_per_s": {"kT = 2 eV": 2.4e-15, "kT = 3 eV": 1.5e-14, "kT = 5 eV": 8.6e-14, "kT = 10 eV": 4.2e-13}, "agreement": "Its first level, at 7.69 eV, is 4% above ωB97M-V's vertical ionisation energy. Its peak is 15% above that on Hartree–Fock's levels, and its rate at kT = 3 eV is 44% above theirs."}, "in_ωB97M-V": {"dipole_moment_D": 0.88, "mean_polarisability_Å³": 36.0}, "atoms_in_ωB97X-D3(BJ)_Å": "Al 0.000 0.000 0.000; C -0.348 -2.183 -1.764; N -0.827 -1.487 -0.588; C -1.990 -2.127 -0.019; H -1.116 -2.226 -2.564; H -0.062 -3.232 -1.539; H 0.538 -1.678 -2.179; H -2.335 -1.592 0.879; H -1.783 -3.176 0.280; H -2.838 -2.165 -0.735; C 2.729 -0.098 -0.821; N 1.437 0.537 -0.949; C 1.306 1.239 -2.206; H 3.558 0.637 -0.748; H 2.772 -0.730 0.081; H 2.961 -0.758 -1.684; H 1.987 2.113 -2.276; H 0.279 1.612 -2.346; H 1.530 0.587 -3.077; C -2.514 1.360 -0.433; N -1.256 1.465 0.319; C -0.682 2.810 0.115; H -2.337 1.537 -1.508; H -2.941 0.357 -0.327; H -3.253 2.103 -0.085; H -0.627 3.052 -0.958; H -1.287 3.581 0.619; H 0.340 2.857 0.512; Al -1.239 1.064 2.243; C -1.979 2.823 4.303; N -0.970 2.497 3.311; C 0.095 3.473 3.342; H -1.567 2.810 5.333; H -2.403 3.835 4.140; H -2.810 2.104 4.264; H 0.870 3.262 2.594; H -0.279 4.499 3.142; H 0.598 3.506 4.330; C -3.999 0.027 2.384; N -2.611 0.017 2.782; C -2.448 -0.659 4.055; H -4.386 -0.996 2.194; H -4.153 0.609 1.466; H -4.651 0.473 3.164; H -2.641 -1.750 3.983; H -1.427 -0.530 4.449; H -3.137 -0.260 4.828; C 1.607 0.616 2.328; N 0.355 -0.050 1.923; C 0.333 -1.411 2.487; H 1.583 0.891 3.395; H 1.774 1.522 1.732; H 2.472 -0.046 2.161; H 0.498 -1.390 3.577; H 1.125 -2.032 2.034; H -0.632 -1.890 2.291", "run_times": ["ωB97X-D3(BJ) relaxations of a neutral species, with its vibrations, and its single points in four functionals and with spin–orbit coupling, and its ions at that structure, its Hartree–Fock orbitals and its dipole in small fields, in PySCF (56 atoms): 18,762 s on 32 vCPUs (AMD EPYC).", "ωB97X-D3(BJ) single points of a neutral and its cation, with the neutral's Hartree–Fock orbitals and G0W0 levels, in PySCF (56 atoms): 5,107 s on 60 vCPUs (AMD EPYC)."]}